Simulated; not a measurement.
{"formula": "BaSrFeO4", "space_group": "Cmcm", "property": "plasma frequency and Fermi velocity", "method": {"name": "r²SCAN+U (U = 2.5 eV on Fe)", "program": "The DFT code and BoltzTraP2 26.3.1", "known_error": "In our tests on 28 metals, its plasma frequencies missed the measured ones by 13% in the median and were mostly too high, most of all in the magnets Fe and FeSn, at 1.7 and 2.6 times the measured."}, "notes": ["The sums over the Fermi surface are at 300 K, without spin–orbit coupling. The plasma frequency is Drude's, unscreened. All electrons are taken to have one mean free path λ, which isn't calculated. Correlations that make electrons heavier are left out.", "These figures depend on the U, and this method can leave a real Mott insulator metallic.", "These are the figures of the magnetic order that is given, and can change much with that order.", "The remaining notes are on the crystal's structure and ground state.", "r²SCAN+U can choose the wrong magnetic order, or give one to a crystal that really has none."], "caution": "Some of these results are doubtful; see the notes after them.", "structure": {"cell": {"a": 5.57, "b": 12.766, "c": 5.572}, "sites": [["Ba", "4c", 0, 0.1026, 0.25], ["Sr", "4c", 0, 0.3871, 0.25], ["Fe", "4c", 0, 0.7479, 0.25], ["O", "4c", 0, 0.5943, 0.25], ["O", "4c", 0, 0.8973, 0.25], ["O", "8d", 0.25, 0.25, 0]], "relaxed_in": "r²SCAN+U (U = 2.5 eV on Fe)", "starting_structure": "a calculated one from the Alexandria database"}, "values": {"plasma_frequency_eV": 1.95, "rms_fermi_velocity_1e5_m_per_s": 4.94, "resistivity_times_mean_free_path_1e-16_ohm_m2": 69.1, "lowest_plasma_frequency_eV": 0.56, "highest_plasma_frequency_eV": 2.37, "resistivity_times_mean_free_path_along_best_axis_1e-16_ohm_m2": 47.7, "resistivity_times_mean_free_path_along_worst_axis_1e-16_ohm_m2": 530, "spin_polarisation_of_current_percent": 100}, "ground_state": {"method": "r²SCAN+U", "program": "dft", "energy_above_hull_meV_per_atom": 18, "magnetic_order": "ferromagnetic", "kind_of_order_is_decided_in_this_method": false}, "notes_on_the_results": {"notes": ["The plasma frequency is 2.37 eV along c, 2.34 along a and 0.56 along b, with a root mean square of 1.95.", "The resistivity times λ is 47.7 × 10⁻¹⁶ Ω m² along c, 48.7 along a and 530 along b, with a harmonic mean of 69.1.", "The mean plasma frequency is 1.95 eV for the majority spin and 0.00 eV for the minority spin, which add in squares. In these sums the two spins have 0.08 and 0.00 states per eV and atom. With one relaxation time, the current's spin polarisation is 100%, in favour of the majority spin.", "These figures aren't quite converged: between the two densest k-meshes that were used, the lowest, the middle and the highest plasma frequency differ by 0.06, 0.13 and 0.13 eV, and their root mean square by 6%.", "A check of the slopes at some points suggests that the interpolation makes the plasma frequency about 4% too low.", "The remaining notes are on the crystal's structure and ground state.", "The magnetic order is undecided, since the lowest states are too close to rank with confidence.", "The crystal comes out as a metal with its U, which suits insulators: a U favours moments, and an order of charges or orbitals that would open a gap can be missed."]}, "run_times": {"this_property": ["r²SCAN+U single point with band energies, 31 runs (14 atoms, 768 k-points, spin-polarised): from 44 s (bands at 80 k-points) to 1.9 min (bands at 594 k-points) on 16 vCPUs (AMD EPYC), summing to 36 min.", "BoltzTraP2, band interpolation and Boltzmann transport, 4 runs (14 atoms, 4 bands): from 4 s (469 irreducible k-points) to 10 s (1,326 irreducible k-points) on 4 vCPUs (Intel Xeon), summing to 24 s.", "BoltzTraP2, band interpolation and Boltzmann transport, 2 runs (14 atoms, 4 bands): 56 s (3,564 irreducible k-points) and 6.2 min (10,023 irreducible k-points) on 32 vCPUs (AMD EPYC).", "Together these used 14 vCPU-hours."]}}